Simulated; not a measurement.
{"formula": "Cd2GeO4", "space_group": "Pnma", "property": "relaxed structure and ground state", "method": {"name": "HSEsol", "program": "dft", "in_general": "The crystal is relaxed with density functional theory in a plane-wave PAW code, using HSEsol, a hybrid of PBEsol with a quarter of exact exchange at short range, with spin. DFT starts from a learned potential's guess (PET-MAD or PET-OMat) where that lies near the starting structure, and from the starting structure too where the guess goes far. A few collinear magnetic orders are tried wherever a moment survives, and the relaxation keeps the starting symmetry unless such an order lowers it. All this is at 0 K, for perfectly ordered crystals, without zero-point energy, spin–orbit coupling, a Hubbard U or long-range dispersion forces. Here r²SCAN relaxes each crystal first and searches its magnetic orders. HSEsol then relaxes it again on a coarser k-mesh, and its energy is corrected to the usual mesh by the change that r²SCAN shows between the two. In HSE06, where we tested it, that leaves an error of about 2 meV per atom in an insulator, and up to 20 in a metal. Where both functionals give a crystal no moments and a gap of over 0.15 eV, and r²SCAN shows that the coarser mesh displaces its structure, that is corrected in the same way.", "caveats": ["HSEsol keeps HSE06's screening length, which HSE06's authors chose partly by its agreement with 13 solids' measured band gaps, and this crystal may have been among them."]}, "values": {"volume_Å3_per_atom": 13.38, "density_g_per_cm3": 6.41, "formation_energy_eV_per_atom": -1.471, "band_gap_eV": 2.8, "least_direct_gap_eV": 2.8, "magnetic_order": "none"}, "structure": {"cell": {"a": 11.095, "b": 6.528, "c": 5.172}, "sites": [["Cd", "4a", 0, 0, 0], ["Cd", "4c", 0.22, 0.25, 0.4893], ["Ge", "4c", 0.4021, 0.25, 0.9336], ["O", "4c", 0.0474, 0.25, 0.7106], ["O", "4c", 0.4039, 0.25, 0.268], ["O", "8d", 0.1646, 0.5384, 0.2801]], "relaxed_in": "HSEsol", "starting_structure": "a measured one from the Crystallography Open Database", "before_relaxation": {"space_group": "Pnma", "cell": {"a": 11.12, "b": 6.57, "c": 5.19}, "sites": [["Cd", "4a", 0, 0, 0], ["Cd", "4c", 0.221, 0.25, 0.478], ["Ge", "4c", 0.4, 0.25, 0.93], ["O", "4c", 0.041, 0.25, 0.706], ["O", "4c", 0.4, 0.25, 0.254], ["O", "8d", 0.164, 0.528, 0.276]]}}, "measured": ["Measured at an unlisted temperature: a = 11.120 Å, b = 6.570 Å and c = 5.190 Å (Kristallografiya 17, 217, 1972; COD 1525661). The relaxed volume is 1.2% smaller. In the measured cell, the relaxed fractional coordinates put every atom within 0.09 Å of its measured place."], "notes_on_the_results": {"notes": ["Relaxed Cd₂GeO₄: space group Pnma, 28 atoms in the primitive cell, 13.38 Å³ per atom, 6.41 g/cm³", "Neighbours: Cd1 has 6 O (2 at 2.28, 2 at 2.29 and 2 at 2.34 Å) [CdO₆ octahedron, angles 72 to 108°]. Cd2 has 6 O at 2.23 to 2.41 Å [CdO₆ octahedron, angles 70 to 113°]. Ge has 4 O (1 at 1.73, 2 at 1.76 and 1 at 1.78 Å) [GeO₄ tetrahedron, angles 101 to 117°]. O1 has 1 Ge at 1.78 Å and 3 Cd (1 at 2.23 and 2 at 2.28 Å). O2 has 1 Ge at 1.73 Å and 3 Cd (2 at 2.29 and 1 at 2.34 Å). O3 has 1 Ge at 1.76 Å and 3 Cd (1 at 2.26, 1 at 2.34 and 1 at 2.41 Å). The shortest Cd–Ge distance is 2.98 Å, Cd–Cd 3.26 Å and Ge–Ge 3.98 Å.", "Formation energy: −1.471 eV per atom, from hcp Cd (space group P6_3/mmc), Ge (space group Fd-3m) and O₂ molecules.", "Magnetism: no moments.", "r²SCAN had relaxed the crystal to 13.75 Å³ per atom.", "Band gap (HSEsol): 2.80 eV, direct, at Γ. On this structure r²SCAN's gap is 1.85 eV, and direct."]}, "run_times": {"this_calculation": ["The learned potential PET-MAD, first guess at the structure, which DFT may not use (28 atoms): 11 s on 4 vCPUs (AMD EPYC).", "r²SCAN single point, 2 runs (28 atoms): 19 s (18 k-points) and 21 s (24 k-points, spin-polarised) on 4 vCPUs.", "r²SCAN single point, 2 runs (28 atoms, 108 k-points): 8 to 9 s each on 16 vCPUs (AMD EPYC).", "r²SCAN relaxation (28 atoms, 24 k-points, 5 steps): 7 s on 16 vCPUs (AMD EPYC).", "HSEsol relaxation (28 atoms, 18 k-points, 5 steps): 3.9 min on 16 vCPUs (AMD EPYC).", "r²SCAN single point with band energies (28 atoms, 24 k-points, bands at 54 k-points): 9 s on 16 vCPUs (AMD EPYC).", "r²SCAN single point with band energies (28 atoms, 24 k-points, bands at 4 k-points): 18 s on 4 vCPUs (Intel Xeon).", "HSEsol single point with band energies (28 atoms, 30 k-points, bands at 2 k-points): 4.1 min on 16 vCPUs (Intel Xeon).", "Together these used 2.3 vCPU-hours."]}}